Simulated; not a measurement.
{"formula": "In3CrO6", "space_group": "R-3", "property": "band gap", "method": {"name": "HSE06, without phonons or spin–orbit coupling", "program": "dft", "known_error": "In our tests on 44 magnetic insulators of 3d metals, HSE06 missed the measured gap, mostly an edge of absorption, by 0.7 eV on average, and was usually too wide."}, "notes": ["The least direct gap is taken within one spin.", "Excitations within a partly filled d shell can absorb light far below this gap.", "HSE06 with spin–orbit coupling isn't set up here for magnets.", "Spin–orbit coupling, which is left out, may change this gap.", "Coordinates of k are in the reciprocal axes of the conventional cell.", "The remaining notes are on the crystal's structure and ground state.", "r²SCAN+U can choose the wrong magnetic order, or give one to a crystal that really has none."], "caution": "The crystal's structure or ground state is in some doubt; see the notes after the results.", "values": {"band_gap_eV": 3.0, "gap_type": "between opposite spins", "valence_top_at": "zone-boundary point k = (0, 1, 0.5)", "conduction_bottom_at": "Γ", "least_direct_gap_eV": 3.06, "least_direct_gap_at": "Γ", "band_gap_with_spin_orbit_eV": null, "sizes_of_the_largest_moments_within_atomic_spheres_μB": {"Cr": 2.5}}, "structure": {"cell": {"a": 8.954, "c": 10.575}, "sites": [["In", "18f", 0.0421, 0.2667, 0.2069], ["Cr", "3a", 0, 0, 0], ["Cr", "3b", 0, 0, 0.5], ["O", "18f", 0.0245, 0.2046, 0.4031], ["O", "18f", 0.0269, 0.185, 0.8823]], "relaxed_in": "r²SCAN+U (U = 1 eV on Cr)", "starting_structure": "a calculated one from the Alexandria database"}, "ground_state": {"method": "r²SCAN+U", "program": "dft", "energy_above_hull_meV_per_atom": 13, "band_gap_eV": 1.83, "magnetic_order": "ferrimagnetic", "kind_of_order_is_decided_in_this_method": false}, "notes_on_the_results": {"notes": ["The valence top is in the spin of the positive moments, and the conduction bottom in the other.", "The remaining notes are on the crystal's structure and ground state.", "The magnetic order is undecided, since the lowest states are too close to rank with confidence. Its opposed Cr moments are equal, as in an antiferromagnet, and it counts as ferrimagnetic only because no symmetry relates their sites."]}, "run_times": {"this_property": ["HSE06 single point (20 atoms, 32 k-points, spin-polarised): 34 s on 16 vCPUs (AMD EPYC)."]}}